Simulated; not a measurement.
{"material": "amorphous Hf₅₉Si₃₀Al₁₁ oxide", "nominal_atomic_percent": {"Al": 3.74, "Hf": 20.03, "O": 66.04, "Si": 10.19}, "how_its_cells_were_made": "The learned potential PET-MAD-S 1.6 cooled 6 melts of about 100 atoms (starting temperature 4300 to 4500 K) at 96 to 99 K/ps, with its pressure corrected to DFT's, to 45% of their starting temperature, and then to 300 K in a few ps. VASP, in r²SCAN+rVV10 without spin, then relaxed each glass's atoms and volume at 0 K. Springs kept the hot anions from pairing. So fast a quench leaves more disorder than a real glass has, and the composition may really crystallise or unmix.", "cells": 6, "density": {"method": "The volume that VASP's r²SCAN+rVV10 gave after the learned potential's quench.", "known_error": "It was 4% from the measured density (root mean square) in 45 oxide glasses and dense films.", "g_per_cm3": 6.44}, "thermal_conductivity": {"method": "Calculated by the harmonic theory of Allen and Feldman, in r²SCAN+rVV10 without spin, by our plane-wave PAW DFT code. That relaxed each cell's atoms again at its volume, to 0.003 eV/Å, and found its force constants by perturbation theory, at 500 eV and Γ. They were interpolated to 4×4×4 wavevectors, with the long-ranged forces of the Born charges. A mode's diffusivity sums its couplings to the others by the heat flux, and we gave that sum's delta function a Gaussian's standard deviation of 1.2 to 1.3 meV, which is four spacings of the lower half of the modes. The modes have Bose–Einstein statistics, and the structure is frozen at every temperature. Anharmonicity, the long free paths of sound waves, any electrons' heat and a film's interfaces are left out.", "known_error": "It usually reads low, and it failed its check on films. For about 55 bulk oxide glasses at room temperature, it gave a median 0.8 of the measured value, and 0.65 to 1.1 for eight in ten. About a quarter of those were measured as diffusivities, which we multiplied by our own heat capacities. For 19 oxide and nitride films the median was 0.8 too, but that range was 0.5 to 1.6, and it predicted the changes between one laboratory's films no better than assuming none. In–Zn and In–Ga–Zn oxides read 0.45 to 0.75, and no oxide of Hf or Zr could be checked. Other temperatures are nearly unchecked, and the cold values can be much lower still, as Si₃N₄'s was at 100 K.", "numerical_tests": "In tests on three to fourteen oxide cells each, other k-points, a higher cutoff or HSE06 moved the value at 300 K by under 2%. Twice the atoms moved Al₂O₃'s by 2%, and SiO₂'s by −1 ± 8%. VASP's force constants, with our own sum, agreed within 3% in two cells.", "cautions": ["Some of these results are doubtful; see the notes after them."], "at_300_k_w_per_m_k": 0.662, "its_standard_error_over_the_cells": 0.02, "by_cell_at_300_k_w_per_m_k": {"1": 0.62, "2": 0.646, "3": 0.589, "4": 0.68, "5": 0.718, "6": 0.718}, "thermal_diffusivity_at_300_k_mm2_per_s": 0.298, "by_temperature_w_per_m_k": {"100 K": 0.328, "150 K": 0.45, "200 K": 0.542, "250 K": 0.611, "300 K": 0.662, "400 K": 0.73, "500 K": 0.77, "600 K": 0.795}, "notes_on_the_results": {"cautions": ["In cells 3 and 5, some interpolated modes away from Γ are imaginary, and are left out."]}}, "minimum_thermal_conductivity": {"method": "Cahill and Pohl's formula, for comparison, with the speeds of sound from Voigt's averages of VASP's r²SCAN+rVV10 elastic constants. For those a learned potential proposed how the ions follow a strain.", "known_error": "For about 75 oxides and nitrides, the value at 300 K was a median 1.0 times the measured one, and 0.7 to 1.6 for eight in ten. Such cells' Young's moduli average about a fifth under the measured ones, so the speeds are probably a tenth low.", "longitudinal_and_transverse_speeds_km_per_s": [4.61, 2.56], "at_300_k_w_per_m_k": 0.89, "at_high_temperature_w_per_m_k": 0.98}, "thermodynamics": {"method": "Our harmonic sums over the same r²SCAN+rVV10 modes of our DFT code, at constant volume.", "known_error": "They weren't checked against measurements. They leave out anharmonicity, expansion, the glass transition and the configurational entropy.", "heat_capacity_j_per_g_k": {"100 K": 0.139, "150 K": 0.208, "200 K": 0.265, "250 K": 0.31, "300 K": 0.345, "400 K": 0.393, "500 K": 0.423, "600 K": 0.442}, "vibrational_entropy_at_300_k_j_per_k_and_mole_of_atoms": 18.0, "zero_point_energy_mev_per_atom": 80.8}, "vibrations": {"method": "Our sums over the same harmonic r²SCAN+rVV10 modes and Allen–Feldman diffusivities of our DFT code, with the cells pooled. A participation ratio is 1 where all atoms share a mode's energy equally.", "known_error": "They weren't checked against measurements. In four cells of various glasses, VASP's wavenumbers agreed within about 5 cm⁻¹ (root mean square). So small a cell describes the lowest band poorly, and overstates a localised mode's participation ratio.", "columns": ["per cent of the modes", "their mean diffusivity in mm²/s", "per cent of the conductivity at 300 K", "their mean participation ratio at Γ", "per cent of the infrared intensity at Γ, by the Born charges of every cell"], "by_wavenumber_per_cm": {"0 to 100": [8.8, 0.517, 21.7, 0.19, 0.6], "100 to 200": [16.3, 0.331, 25.0, 0.3, 3.5], "200 to 300": [14.0, 0.265, 16.0, 0.37, 8.4], "300 to 400": [12.4, 0.257, 12.3, 0.36, 12.9], "400 to 500": [12.4, 0.258, 10.7, 0.32, 15.1], "500 to 600": [10.3, 0.237, 6.9, 0.28, 14.3], "600 to 700": [6.9, 0.242, 3.9, 0.23, 8.5], "700 to 800": [5.1, 0.16, 1.5, 0.16, 7.2], "800 to 900": [4.5, 0.133, 0.9, 0.1, 7.9], "900 to 1000": [4.8, 0.144, 0.7, 0.11, 10.1], "1000 to 1100": [3.2, 0.174, 0.5, 0.09, 8.4], "1100 to 1200": [1.2, 0.131, 0.1, 0.04, 3.3]}}, "dielectric_response": {"method": "Perturbation theory in r²SCAN+rVV10 by our DFT code, on a shifted 2×2×2 mesh, with the ions' part from the harmonic modes at Γ. One soft mode can dominate that part in a cell, so these are medians over every cell.", "known_error": "These weren't themselves checked against measurements. In 356 oxide cells both constants were a median 2% above those of a method in VASP, whose static constant erred by about 25% against measured oxides. That one was 1.6 to 1.8 times too high for five of nine films with much La or Zr, and only 0.4 to 0.6 of the four highest measured constants, those of Nb₂O₅, SrTa₂O₆, LaLuO₃ and a bismuth borate.", "electronic_dielectric_constant": 3.43, "static_dielectric_constant": 11.8, "mean_born_charges_e": {"Al": 2.92, "Hf": 4.71, "O": -2.13, "Si": 3.44}}, "run_times": ["r²SCAN+rVV10 relaxation, perturbation theory with a field and Allen–Feldman sums in our DFT code, 6 runs (98 to 100 atoms): 647 to 746 s each on 16 vCPUs (AMD EPYC)."]}